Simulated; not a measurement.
{"formula": "P2Se5", "space_group": "P2_1/c", "property": "relaxed structure and ground state", "method": {"name": "r²SCAN+rVV10", "program": "dft", "in_general": "The crystal is relaxed with density functional theory in a plane-wave PAW code, using r²SCAN+rVV10, with spin. That is r²SCAN, a meta-GGA functional, with the nonlocal rVV10 term for dispersion forces. DFT starts from a learned potential's guess (PET-MAD or PET-OMat) where that lies near the starting structure, and from the starting structure too where the guess goes far. A few collinear magnetic orders are tried wherever a moment survives, and the relaxation keeps the starting symmetry unless such an order lowers it. All this is at 0 K, for perfectly ordered crystals, without zero-point energy, spin–orbit coupling or a Hubbard U."}, "values": {"volume_Å3_per_atom": 26.76, "density_g_per_cm3": 4.05, "formation_energy_eV_per_atom": -0.026, "cohesive_energy_eV_per_atom": 2.97, "band_gap_eV": 1.34, "least_direct_gap_eV": 1.35, "magnetic_order": "none"}, "structure": {"cell": {"a": 6.954, "b": 20.427, "c": 5.768, "beta": 113.88}, "sites": [["P", "4e", 0.2228, 0.0475, 0.2989], ["P", "4e", 0.2289, 0.1661, 0.7131], ["Se", "4e", 0.0563, 0.692, 0.1417], ["Se", "4e", 0.0667, 0.6058, 0.432], ["Se", "4e", 0.2303, 0.055, 0.693], ["Se", "4e", 0.4906, 0.6916, 0.872], ["Se", "4e", 0.4885, 0.6053, 0.157]], "relaxed_in": "r²SCAN+rVV10", "starting_structure": "a measured one from the Crystallography Open Database", "before_relaxation": {"space_group": "P2_1/c", "cell": {"a": 6.944, "b": 20.42, "c": 5.836, "beta": 114.15}, "sites": [["P", "4e", 0.2165, 0.0462, 0.2966], ["P", "4e", 0.2263, 0.1668, 0.6957], ["Se", "4e", 0.0584, 0.6918, 0.1571], ["Se", "4e", 0.0705, 0.6048, 0.4359], ["Se", "4e", 0.2267, 0.0569, 0.6822], ["Se", "4e", 0.495, 0.6908, 0.8925], ["Se", "4e", 0.4959, 0.6034, 0.1653]]}}, "measured": ["Measured at 295 K: a = 6.944 Å, b = 20.420 Å, c = 5.836 Å and β = 114.15° (Blachnik et al., Acta Crystallographica C, 1994; COD 2009739). The relaxed volume is 0.8% smaller. In the measured cell, the relaxed fractional coordinates put every atom within 0.12 Å of its measured place."], "notes_on_the_results": {"notes": ["Relaxed P₂Se₅: space group P2_1/c, 28 atoms in the primitive cell, 26.76 Å³ per atom, 4.05 g/cm³", "Neighbours: P1 and P2 have 3 Se at 2.25 to 2.27 Å. Se1, Se2, Se4 and Se5 have 1 P at 2.25 to 2.26 Å and 1 Se at 2.41 Å (P–Se–Se 102 to 103°). Se3 has 2 P at 2.26 and 2.27 Å (97° apart).", "The strongest bonds, judged by their lengths, form separate P₂Se₅ groups, and the shortest contact between those is Se–Se at 3.46 Å.", "Formation energy: −0.026 eV per atom, from black P (space group Cmce; measured enthalpies usually start from red P or else from white P, which lies higher) and trigonal Se (space group P3_121).", "Magnetism: no moments survive from a start with parallel spins.", "Band gap (r²SCAN+rVV10): 1.34 eV, indirect, from a point near k = (0.04, 0.01, −0.45) to a point near k = (0.07, 0.01, 0.4). At their nearest, the two edges' k-points lie 0.10 Å⁻¹ apart. The least direct gap is 1.35 eV, at a point near k = (0, 0, 0.45). Here k is in the reciprocal axes of the conventional cell."]}, "run_times": {"this_calculation": ["r²SCAN+rVV10 single point (28 atoms, 12 k-points, spin-polarised): 3.0 min on 4 vCPUs (AMD EPYC 7R43).", "r²SCAN+rVV10 relaxation (28 atoms, 12 k-points, 9 steps): 94 s on 4 vCPUs (Intel Xeon 6975P-C).", "r²SCAN+rVV10 relaxation (28 atoms, 54 k-points, 2 steps): 3 s on one H100 GPU.", "r²SCAN+rVV10 single point with band energies, 2 runs (28 atoms, 16 k-points): 60 s (bands at 23 k-points) and 93 s (bands at 53 k-points) on 4 vCPUs (Intel Xeon).", "r²SCAN+rVV10 single point with band energies, 2 runs (28 atoms, 16 k-points): 17 s (bands at 17 k-points) and 21 s (bands at 20 k-points) on 16 vCPUs (Intel Xeon).", "Together these used 39 vCPU-minutes and 3 s of an H100."]}}